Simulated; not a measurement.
{"formula": "Ti2IrIn", "space_group": "P4/mmm", "property": "optical response and colour of a metal", "method": {"name": "r²SCAN", "program": "dft", "known_error": "In our tests on 21 metals, its reflectance near 633 nm missed the measured one by 4 percentage points in the median, but by 19 to 28 in copper, TiN and AuAl₂, and in an earlier test by 38 in VN."}, "notes": ["The spectrum is that of independent particles, without local fields or spin–orbit coupling. The free electrons' damping isn't calculated, but taken as 0.1 eV. The transitions between bands are smeared by 0.1 eV, and their lifetimes, which would smooth peaks and dips, are left out.", "A reflectance is a flat surface's at normal incidence, and the colour is that of its mirror reflection in daylight. They and ε are means over polarisations. The film is free-standing and has that mean ε, and the sunlight is AM1.5G. The sphere is far smaller than the wavelength, and a value for a range is a mean over photon energy. The dip is the lowest clear local minimum from 390 to 750 nm, and its place is only rough.", "These are the figures of the magnetic order that is given, and can change much with that order. The plasma energy and colour can be far off if the moments are false.", "The lowest plasmon is taken as the first energy at which ε₁ rises through zero with an ε₂ under 2, or under 5 if that zero is sharp. The strongest peak of energy loss can lie far higher. Over 8 eV ε₁ often grazes zero, so the plasmon can be many eV wide, and another zero could have counted. Its energy hasn't been tested against measurement.", "The remaining notes are on the crystal's structure and ground state.", "r²SCAN can give a metal moments that are too large, or that the real one lacks, and can choose the wrong order."], "values": {"unscreened_plasma_energy_of_free_electrons_eV": 3.14, "least_unscreened_plasma_energy_over_polarisations_eV": 2.24, "polarisation_of_plasmon_and_onset": "across c", "lowest_plasmon_eV": 13.13, "interband_onset_eV": null, "reflectance_percent": {"450 nm": 49, "550 nm": 51, "633 nm": 58, "650 nm": 59}, "permittivity_at_633_nm": {"ε1": 2.9, "ε2": 29}, "dip_in_reflectance": {"wavelength_nm": 440, "reflectance_percent": 49}, "interband_ε2": {"0.5 eV": 22, "0.75 eV": 17, "1 eV": 27, "1.25 eV": 25, "1.5 eV": 29, "2 eV": 27, "3 eV": 21, "5 eV": 14}, "colour_CIELAB": {"L*": 77, "a*": 3, "b*": 3, "C*": 4}, "sunlight_absorbed_by_an_opaque_piece_percent": 46, "daylight_through_a_10_nm_film_percent": 19, "width_of_hyperbolic_range_eV": 0.0, "absorption_of_a_small_sphere_in_water_um2_per_um3": {"400 to 700 nm": 10, "700 to 1350 nm": 3.0}, "mean_interband_ε2_from_800_to_2500_nm": 24}, "structure": {"cell": {"a": 2.916, "c": 8.041}, "sites": [["Ti", "2g", 0, 0, 0.2143], ["Ir", "1c", 0.5, 0.5, 0], ["In", "1d", 0.5, 0.5, 0.5]], "relaxed_in": "r²SCAN", "starting_structure": "a calculated one from the Alexandria database"}, "ground_state": {"method": "r²SCAN", "program": "dft", "energy_above_hull_meV_per_atom": 25, "magnetic_order": "antiferromagnetic"}, "notes_on_the_results": {"notes": ["The free electrons' plasma energy is 3.14 eV (3.5 across c and 2.2 along c). The plasmon is given for light polarised across c, where the crystal conducts best. That polarisation's ε₁ first rises through zero at 0.61 eV, but with an ε₂ of 24 that is too damped to count as a plasmon. The lowest zero that is sharp, or has little loss, is the plasmon at 13.13 eV.", "Up to 8 eV, the mean ε₂ of the transitions between bands has a local peak of 35 at 1.8 eV. For light polarised across c, the ε₂ of the transitions between bands is already over 1 at 0.3 eV, the lowest energy that is looked at, so no onset is given. A clear window, in which it stays under 1 just above the plasmon, is looked for only where the plasmon lies under 5 eV.", "At 633 nm, by axis, ε is 5.4 + 32i across c and −1.9 + 22i along c. Depending on the polarisation, it reflects 59% across c and 57% along c, a contrast of 2 points.", "The absorption of a small sphere of it in water has no strong, clear peak between 0.5 and 5 eV, but rises to 37 μm² per μm³ by 5 eV. The sphere's plasmon needs ε₁ near −3.5 and a small ε₂.", "From 3.14 eV to 3.95 eV, ε₁ is negative for one polarisation and positive for another, and that is the widest of several such stretches. But to count as hyperbolic it has to be larger in size than ε₂ in both, and no such range is 0.05 eV wide. Within that stretch it comes nearest at 3.40 eV, where ε is −1.9 + 18i across c and 3.8 + 16i along c."]}, "run_times": {"this_property": ["r²SCAN single point with independent-particle optics (4 atoms, 3,072 k-points, 1,536-point k-mesh for the optics, 64 bands, k·p interpolation between the k-points, spin-polarised): 2.3 min on 4 vCPUs (AMD EPYC)."]}}